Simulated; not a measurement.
{"formula": "Li2MgBr4", "space_group": "Cmmm", "property": "elastic stiffness", "method": {"name": "r²SCAN, from the stresses under strains of about 1% with the atoms relaxed, at 0 K", "program": "dft", "known_error": "In our tests of r²SCAN on semiconductors and insulators without moments, the bulk modulus was typically 6% from the measured one (167 crystals), and the shear modulus 4%, mostly too high (57)."}, "notes": ["The constants are the independent ones, in Voigt's notation, with x along a and y in the plane of a and b.", "The first three moduli are a polycrystal's, as Hill's means of Reuss's and Voigt's bounds, and they give the sound speeds and the Debye temperature. The hydrostatic bulk modulus is a single crystal's, in the limit of zero pressure. The minimum conductivity is Cahill's estimate of what vibrations alone would carry in the same solid fully disordered, at high temperature, and isn't the crystal's.", "An elastically stable crystal can still have unstable vibrations.", "The remaining notes are on the crystal's structure and ground state.", "The gap of a halide in r²SCAN is typically 25 to 35% too narrow, by our tests."], "caution": "The crystal's structure or ground state is in some doubt; see the notes after the results.", "values": {"bulk_modulus_GPa": 22.4, "shear_modulus_GPa": 14.3, "young_modulus_GPa": 35.3, "poisson_ratio": 0.24, "elastically_stable": true, "elastic_constants_GPa": {"C11": 37.0, "C12": 14.1, "C13": 8.5, "C22": 37.2, "C23": 14.3, "C33": 56.2, "C44": 16.3, "C55": 10.5, "C66": 15.6}, "density_g_per_cm3": 3.58, "hydrostatic_bulk_modulus_GPa": 22.1, "bulk_modulus_bounds_GPa": [22.1, 22.7], "shear_modulus_bounds_GPa": [13.8, 14.7], "universal_anisotropy_index": 0.34, "bulk_over_shear_modulus": 1.57, "young_moduli_along_x_y_z_GPa": [31.5, 29.6, 50.4], "linear_compressibilities_along_x_y_z_per_TPa": [18.5, 15.6, 11.0], "longitudinal_sound_speed_km_per_s": 3.4, "transverse_sound_speed_km_per_s": 2.0, "mean_sound_speed_km_per_s": 2.21, "debye_temperature_K": 229, "minimum_lattice_thermal_conductivity_W_per_m_K": 0.5}, "structure": {"cell": {"a": 7.791, "b": 11.025, "c": 3.864}, "sites": [["Li", "4e", 0.25, 0.25, 0], ["Mg", "2c", 0.5, 0, 0.5], ["Br", "4g", 0.2615, 0, 0], ["Br", "4j", 0, 0.2579, 0.5]], "relaxed_in": "r²SCAN", "starting_structure": "a calculated one from the Materials Project"}, "ground_state": {"method": "r²SCAN", "program": "dft", "energy_above_hull_meV_per_atom": 2, "magnetic_order": "none"}, "notes_on_the_results": {"notes": ["The remaining notes are on the crystal's structure and ground state.", "Learned potentials relaxed some other structures of this formula and put them higher, and DFT didn't calculate them, so one may still be lower."]}, "run_times": {"this_property": ["r²SCAN relaxation in a fixed cell for the elastic constants, 7 runs (7 atoms, 120 k-points): from 10 s (2 steps) to 18 s (4 steps) on 4 vCPUs (AMD EPYC), summing to 1.7 min."]}}